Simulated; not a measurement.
{"material": "W(110) on Sc-ended ScB₂(11−21) (aluminium diboride structure)", "family": "metal films on borides", "design": {"metal": "W(110)", "substrate": "ScB2(11-21):Sc"}, "interface": "W(110) on Sc-ended ScB₂(11−21) (aluminium diboride structure)", "metal_structure": "bcc", "model": "A clean film on a clean face, at 0 K. It is strained to a common cell with at least six of its atoms to a layer, and never to a smaller one or a multiple of that, even where the two lattices match, so it usually meets the face at many different sites. The work of adhesion is the work to part them, or twice the metal's surface energy if that is less. The contact angle follows from it by the Young–Dupré equation.", "method": "r²SCAN+rVV10 with PAW at 450 eV, in the DFT code. The learned potential PET-MAD searched for the face's reconstruction and the film's placing, and DFT relaxed the lowest that it found, with the ceramic's lower half held and the film's outer layers rigid. There is no dipole correction. Each material's crystal and surface energy, and an insulator's band edges, were calculated once beforehand, and aren't among this design's timed runs.", "check_against_measurements": {"summary": "The work of adhesion was compared with published wetting, mostly read at second hand (Samsonov 1973, Passerone 2006 and 2007, and others). Nearly all is of liquid drops, whose works were divided by 0.78, the median ratio of the liquids' measured tensions to the calculated surface energies. On 18 pairs, changes were 1.21 J/m² off, against 1.36 for predicting none. All 18 were calculated to wet fully, though 13 were measured at over 90°, perhaps on oxidised faces. Each value is then twice the metal's surface energy, whatever the substrate. With one disputed pair, Cu on TiB₂, the method is no better than predicting no change. The height is unchecked. Those pairs are all on TiB₂, ZrB₂ and HfB₂, so the other borides are unchecked, as are films of Sb, Bi and compounds.", "properties": {"work of adhesion": {"bar": "missed, with an error in a change of 1.21 J/m² where at most 0.45 was allowed, and 55% of signs right where 80% were needed", "least_change_taken_as_resolved": "1.3 J/m²"}}}, "warnings": ["This face's ending names its highest atoms, or an ionic crystal's highest cation, which needn't make up its whole outer plane."], "work_of_adhesion_J_per_m2": 3.03, "work_to_part_J_per_m2": 3.03, "work_to_part_before_sides_relax_J_per_m2": 4.13, "work_to_part_by_PET_MAD_J_per_m2": 2.54, "given_back_as_sides_relax_J_per_m2": {"film": 0.61, "ceramic": 0.49}, "contact_angle_degrees": 103, "metal_surface_energy_J_per_m2": 3.91, "ceramic_surface_energy_mean_of_both_faces_J_per_m2": 3.21, "first_layer_above_highest_ceramic_atom_angstrom": 1.94, "first_layer_to_nearest_ceramic_atom": {"W–B": {"least_angstrom": 2.27, "mean_angstrom": 2.72, "film_atoms": 6, "film_atoms_near_the_least": 3, "near_means_within_angstrom": 0.35}, "W–Sc": {"least_angstrom": 2.32, "mean_angstrom": 2.77, "film_atoms": 6, "film_atoms_near_the_least": 2, "near_means_within_angstrom": 0.35}}, "in_the_top_angstrom_of_a_cell_of_the_bare_face": "1 Sc and 2 B", "area_angstrom2": 41.9, "film_principal_strains": [-0.0051, -0.0069], "angle_as_laid_between_film_shortest_in_plane_bond_and_face_shortest_repeat_degrees": 15.8, "k_mesh": [5, 3, 1], "crystals": ["ScB₂ is indexed in P6/mmm, with a = 3.139 Å, c = 3.518 Å, as DFT relaxed it. It started from the Crystallography Open Database's entry 1510831, which PET-MAD relaxed first."], "structure_relaxed_by_PET_MAD": {"cell_angstrom": [[-3.136, 4.443, 0.0], [-6.294, -4.443, 0.0], [0.0, 0.0, 27.12]], "elements": ["B", "B", "B", "B", "Sc", "Sc", "B", "B", "B", "B", "Sc", "Sc", "B", "B", "B", "B", "Sc", "Sc", "B", "B", "B", "B", "Sc", "Sc", "B", "B", "B", "B", "Sc", "Sc", "B", "B", "B", "B", "Sc", "Sc", "W", "W", "W", "W", "W", "W", "W", "W", "W", "W", "W", "W", "W", "W", "W", "W", "W", "W", "W", "W", "W", "W", "W", "W"], "positions_angstrom": [[-1.115, 0.154, 5.5], [-5.83, 0.154, 5.5], [-3.365, 3.343, 5.5], [-4.944, -1.1, 5.5], [-3.581, 0.801, 5.827], [-5.16, -3.641, 5.827], [-2.361, 2.756, 6.68], [-3.94, -1.686, 6.68], [-1.33, 1.297, 6.68], [-6.045, 1.297, 6.68], [-6.332, -1.14, 7.423], [-1.617, -1.14, 7.423], [-6.547, -3.525, 8.109], [-4.968, 0.918, 8.109], [-8.65, -0.544, 8.108], [-3.935, -0.544, 8.108], [-2.625, 1.475, 8.812], [-4.204, -2.967, 8.812], [-7.612, -0.945, 9.539], [-2.891, -0.936, 9.564], [-6.576, -2.415, 9.528], [-4.987, 2.037, 9.566], [-5.265, -0.373, 10.237], [-3.7, 4.045, 10.258], [-3.951, 1.662, 10.986], [-5.533, -2.758, 10.897], [-2.899, 0.162, 10.996], [-7.603, 0.14, 10.921], [-1.634, 2.178, 11.864], [-6.36, 2.175, 11.791], [-6.58, -0.274, 12.425], [-1.895, -0.295, 12.532], [-5.597, -1.666, 12.289], [-4.014, 2.766, 12.553], [-4.245, 0.362, 12.899], [-5.794, -4.059, 12.795], [-4.221, 0.565, 15.258], [-5.714, 2.828, 14.741], [-7.218, 0.575, 14.839], [-9.022, -1.644, 14.862], [-5.809, -1.672, 14.556], [-10.639, 0.62, 14.847], [-2.616, 0.603, 17.191], [-4.222, 2.859, 17.141], [-5.834, 0.599, 17.176], [-7.366, -1.62, 17.102], [-7.377, 2.786, 17.119], [-8.933, 0.618, 17.09], [-4.225, 0.607, 19.385], [-5.793, 2.828, 19.385], [-7.368, 0.607, 19.385], [-8.944, -1.614, 19.385], [-5.8, -1.614, 19.385], [-10.512, 0.607, 19.385], [-2.653, 0.607, 21.62], [-4.221, 2.828, 21.62], [-5.797, 0.607, 21.62], [-7.372, -1.614, 21.62], [-7.364, 2.828, 21.62], [-8.94, 0.607, 21.62]]}, "structure_relaxed_by_DFT": {"cell_angstrom": [[-3.136, 4.443, 0.0], [-6.294, -4.443, 0.0], [0.0, 0.0, 27.12]], "elements": ["B", "B", "B", "B", "Sc", "Sc", "B", "B", "B", "B", "Sc", "Sc", "B", "B", "B", "B", "Sc", "Sc", "B", "B", "B", "B", "Sc", "Sc", "B", "B", "B", "B", "Sc", "Sc", "B", "B", "B", "B", "Sc", "Sc", "W", "W", "W", "W", "W", "W", "W", "W", "W", "W", "W", "W", "W", "W", "W", "W", "W", "W", "W", "W", "W", "W", "W", "W"], "positions_angstrom": [[-1.115, 0.154, 5.5], [-5.83, 0.154, 5.5], [-3.365, 3.343, 5.5], [-4.944, -1.1, 5.5], [-3.581, 0.801, 5.827], [-5.16, -3.641, 5.827], [-2.361, 2.756, 6.68], [-3.94, -1.686, 6.68], [-1.33, 1.297, 6.68], [-6.045, 1.297, 6.68], [-6.332, -1.14, 7.423], [-1.617, -1.14, 7.423], [-6.547, -3.525, 8.109], [-4.968, 0.918, 8.109], [-8.65, -0.544, 8.108], [-3.935, -0.544, 8.108], [-2.625, 1.475, 8.812], [-4.204, -2.967, 8.812], [-7.617, -0.944, 9.528], [-2.894, -0.94, 9.551], [-6.576, -2.415, 9.514], [-4.989, 2.027, 9.551], [-5.265, -0.376, 10.236], [-3.696, 4.051, 10.238], [-3.938, 1.658, 10.98], [-5.534, -2.762, 10.903], [-2.892, 0.162, 10.986], [-7.605, 0.149, 10.936], [-1.625, 2.187, 11.843], [-6.35, 2.184, 11.785], [-6.582, -0.241, 12.41], [-1.873, -0.296, 12.516], [-5.596, -1.672, 12.292], [-3.974, 2.767, 12.49], [-4.21, 0.362, 12.9], [-5.806, -4.056, 12.796], [-4.214, 0.615, 15.203], [-5.71, 2.865, 14.755], [-7.198, 0.592, 14.815], [-8.987, -1.601, 14.862], [-5.786, -1.657, 14.557], [-10.617, 0.659, 14.847], [-2.604, 0.634, 17.143], [-4.207, 2.879, 17.116], [-5.814, 0.632, 17.126], [-7.351, -1.576, 17.082], [-7.348, 2.828, 17.088], [-8.919, 0.656, 17.051], [-4.206, 0.638, 19.35], [-5.774, 2.86, 19.35], [-7.35, 0.638, 19.35], [-8.925, -1.583, 19.35], [-5.782, -1.583, 19.35], [-10.493, 0.638, 19.35], [-2.635, 0.638, 21.586], [-4.202, 2.86, 21.586], [-5.778, 0.638, 21.586], [-7.353, -1.583, 21.586], [-7.346, 2.86, 21.586], [-8.921, 0.638, 21.586]]}, "run_times": ["search of a film's placings with PET-MAD (60 atoms): 62 s on 16 vCPUs (AMD EPYC).", "r²SCAN+rVV10 relaxation of a slab, 5 runs (24 to 60 atoms): 19 to 160 s each on 16 vCPUs (AMD EPYC, Intel Xeon)."]}